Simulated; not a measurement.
{"formula": "Ca2NbO4", "space_group": "Pbam", "property": "elastic stiffness", "method": {"name": "r²SCAN, from the stresses under strains of about 1% with the atoms relaxed, at 0 K", "program": "dft", "known_error": "In our tests of r²SCAN on semiconductors and insulators without moments, the bulk modulus was typically 6% from the measured one (167 crystals), and the shear modulus 4%, mostly too high (57)."}, "notes": ["The constants are the independent ones, in Voigt's notation, with x along a and y in the plane of a and b.", "The first three moduli are a polycrystal's, as Hill's means of Reuss's and Voigt's bounds, and they give the sound speeds and the Debye temperature. The hydrostatic bulk modulus is a single crystal's, in the limit of zero pressure. The minimum conductivity is Cahill's estimate of what vibrations alone would carry in the same solid fully disordered, at high temperature, and isn't the crystal's.", "An elastically stable crystal can still have unstable vibrations."], "structure": {"cell": {"a": 5.793, "b": 9.715, "c": 6.298}, "sites": [["Ca", "4g", 0.078, 0.6792, 0], ["Ca", "4h", 0.0735, 0.6749, 0.5], ["Nb", "4e", 0, 0, 0.2292], ["O", "4g", 0.2463, 0.4497, 0], ["O", "4h", 0.2258, 0.955, 0.5], ["O", "8i", 0.1234, 0.1893, 0.2467]], "relaxed_in": "r²SCAN", "starting_structure": "a calculated one from the Alexandria database"}, "values": {"bulk_modulus_GPa": 143, "shear_modulus_GPa": 70.2, "young_modulus_GPa": 181, "poisson_ratio": 0.29, "elastically_stable": true, "elastic_constants_GPa": {"C11": 284, "C12": 111, "C13": 81.2, "C22": 204, "C23": 90.3, "C33": 244, "C44": 85.1, "C55": 42.0, "C66": 90.9}, "density_g_per_cm3": 4.44, "hydrostatic_bulk_modulus_GPa": 142, "bulk_modulus_bounds_GPa": [142, 144], "shear_modulus_bounds_GPa": [66.8, 73.6], "universal_anisotropy_index": 0.52, "bulk_over_shear_modulus": 2.04, "young_moduli_along_x_y_z_GPa": [218, 145, 200], "linear_compressibilities_along_x_y_z_per_TPa": [1.69, 2.89, 2.47], "longitudinal_sound_speed_km_per_s": 7.3, "transverse_sound_speed_km_per_s": 3.97, "mean_sound_speed_km_per_s": 4.43, "debye_temperature_K": 566, "minimum_lattice_thermal_conductivity_W_per_m_K": 1.6}, "ground_state": {"method": "r²SCAN", "program": "dft", "energy_above_hull_meV_per_atom": 71, "magnetic_order": "none"}, "notes_on_the_results": {"notes": ["The remaining notes are on the crystal's structure and ground state.", "The crystal's relaxation began in space group Pbam with 14 atoms in the primitive cell, and didn't keep that symmetry.", "At its size, the gap in r²SCAN is typically 20 to 40% too narrow, by our tests, and can be under half the real one."]}, "run_times": {"this_property": ["r²SCAN relaxation in a fixed cell for the elastic constants, 6 runs (28 atoms, 150 k-points, 7 steps): 51 s to 3.7 min each on 16 vCPUs, summing to 10 min.", "r²SCAN relaxation in a fixed cell for the elastic constants (28 atoms, 150 k-points, 4 steps): 2.1 min on 4 vCPUs (Intel Xeon).", "Together these used 2.9 vCPU-hours."]}}